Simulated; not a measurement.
{"formula": "MgFe3P2", "space_group": "C2/m", "property": "orbital make-up of the electronic states", "method": {"name": "r²SCAN, with Löwdin's projections of the states", "program": "our DFT code", "known_error": "In our tests on 61 crystals, our DFT code and VASP agreed within 0.05 eV on a centre and 1 point on a share nine times in ten, but another choice of orbitals often changes a share by 10 to 60% of itself, and typically moves a centre by 0.1 eV, or by 0.3 for an early metal's d and 0.7 for a metal's p."}, "notes": ["Our DFT code projects the states on free atoms' orbitals, made orthogonal by Löwdin's method, and our own script averages over energy, so counts and shares are approximate.", "A shell's centre is the mean energy of the middle 80% of its filled states, over all its element's atoms, and its marks are the means around their 10% and 90% points. Its count includes its share of the bonds, so a formally empty shell has one too.", "Energies are from the Fermi level, and states are counted down to −12 eV, or −17 for P 3p. A shell may have gaps between its marks, so its centre is a mean and needn't be a level. Weight in a distant band can pull a mark far out, and the centre too.", "Densities of states are of both spins, and are converged to about 5%, except beside narrow peaks and in dips. Those at the Fermi level are averaged over about 0.1 eV, so beside a steep edge they take in its tail.", "The rest of the states lies in shells that aren't named, such as most elements' outer s, or in no orbital, as between the atoms. Most metals' empty p shells aren't projected on, so their neighbours' counts and shares take in part of that weight.", "The remaining notes are on the crystal's structure and ground state.", "r²SCAN puts the magnetic metals Cr, Fe and Co too low in energy beside many of their compounds, so one that has been made can seem unstable, most of all where that element is among its competing phases.", "In square sheets of Fe in tetrahedra, r²SCAN gives moments that are too large, and often a gap. Real crystals with such sheets are mostly metals, with smaller moments or, as in FeSe and LiFeAs, no magnetic order.", "r²SCAN can give a metal moments that are too large, or that the real one lacks, and can choose the wrong order."], "caution": "The crystal's structure or ground state is in some doubt; see the notes after the results.", "values": {"filled_shells": {"Fe 3d": {"electrons_per_atom": 6.9, "centre_eV": -2.61, "lower_mark_eV": -5.2, "upper_mark_eV": -0.7}, "P 3p": {"electrons_per_atom": 4.1, "centre_eV": -4.98, "lower_mark_eV": -7.1, "upper_mark_eV": -1.9}}, "states_at_the_fermi_level_per_eV_per_atom": 0.35, "mean_states_per_eV_per_atom_in_ranges_from_the_fermi_level": {"−1.5 to 0 eV": 0.72, "−0.3 to 0 eV": 0.51, "0 to 0.3 eV": 0.27, "0 to 1.5 eV": 0.65}, "shares_at_the_fermi_level_percent": {"Fe 3d": 76, "P 3p": 11, "the rest": 12}, "states_at_the_fermi_level_per_eV_per_atom_of_its_element": {"Fe 3d": 0.54, "P 3p": 0.12}}, "structure": {"cell": {"a": 14.656, "b": 3.665, "c": 8.957, "beta": 104.17}, "sites": [["Mg", "2a", 0, 0, 0], ["Mg", "4i", 0.161, 0, 0.7015], ["Fe", "2d", 0, 0.5, 0.5], ["Fe", "4i", 0.0387, 0, 0.3524], ["Fe", "4i", 0.213, 0, 0.3947], ["Fe", "4i", 0.3177, 0, 0.0228], ["Fe", "4i", 0.3806, 0, 0.7944], ["P", "4i", 0.1995, 0, 0.1473], ["P", "4i", 0.353, 0, 0.5358], ["P", "4i", 0.459, 0, 0.2086]], "relaxed_in": "r²SCAN", "starting_structure": "a calculated one from the Alexandria database"}, "ground_state": {"method": "r²SCAN", "program": "our DFT code", "energy_above_hull_meV_per_atom": 83, "magnetic_order": "ferrimagnetic"}, "notes_on_the_results": {"notes": ["Within 1.5 eV of the Fermi level the density of states, per eV and atom and averaged over about 0.1 eV, is highest (1.06) at the lower end of that range. Within 1.5 eV of the Fermi level it is lowest (0.26) at +0.15 eV.", "The remaining notes are on the crystal's structure and ground state.", "Against the structure on which the magnetic orders were first compared, the lowest one's relaxation strains the crystal by up to 1.6% and shifts atoms by up to 0.12 Å."]}, "run_times": {"this_property": ["Our DFT code, r²SCAN single point with density of states (18 atoms, 400 k-points, 2,888-point k-mesh for the density of states, spin-polarised): 8.4 min on 16 vCPUs (Intel Xeon)."]}}